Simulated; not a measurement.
{"formula": "Ba3SeS2", "space_group": "Immm", "property": "effective masses", "method": {"name": "r²SCAN+rVV10 without spin–orbit coupling or phonons, as the bare bands' conductivity masses, averaged over each edge's carriers at 300 K", "program": "The DFT code and BoltzTraP2 26.3.1", "known_error": "In our tests against HSE06 with spin–orbit coupling, r²SCAN's mean masses were 8% off for the electrons of 12 semiconductors and 13% off for the holes of nine, which were mostly too light."}, "notes": ["A carrier's mass is the harmonic mean over directions.", "The distance to the next band is the least at one k-point, among the states within 0.1 eV of the edge.", "Coordinates of k are in the reciprocal axes of the conventional cell.", "The remaining notes are on the crystal's structure and ground state.", "The gap in r²SCAN+rVV10 is typically 20 to 30% too narrow, by our tests."], "structure": {"cell": {"a": 4.568, "b": 6.471, "c": 13.714}, "sites": [["Ba", "2a", 0, 0, 0], ["Ba", "4i", 0, 0, 0.328], ["Se", "2d", 0.5, 0, 0.5], ["S", "4j", 0.5, 0, 0.166]], "relaxed_in": "r²SCAN+rVV10", "starting_structure": "a calculated one from the Alexandria database"}, "values": {"electron_mass_mₑ": 0.44, "electron_masses_by_direction_mₑ": {"along b": 0.41, "along a": 0.45, "along c": 0.45}, "electron_density_of_states_mass_mₑ": 1.0, "effective_density_of_conduction_states_at_300_K_per_cm3": 2.6e+19, "conduction_bottom_at": "zone-boundary point k = (0.5, 0, 0.5)", "distance_to_the_next_conduction_band_eV": 0.44, "hole_mass_mₑ": 0.91, "hole_masses_by_direction_mₑ": {"along b": 0.65, "along c": 1.1, "along a": 1.1}, "hole_density_of_states_mass_mₑ": 2.1, "effective_density_of_valence_states_at_300_K_per_cm3": 7.8e+19, "valence_top_at": "Γ", "distance_to_the_next_valence_band_eV": 0.0}, "ground_state": {"method": "r²SCAN+rVV10", "program": "dft", "energy_above_hull_meV_per_atom": 6, "magnetic_order": "none"}, "run_times": {"this_property": ["r²SCAN+rVV10 single point with band energies (6 atoms, 48 k-points, bands at 50 k-points): 9 s on 4 vCPUs (AMD EPYC).", "r²SCAN+rVV10 single point with band energies, 5 runs (6 atoms, 48 k-points): from 8 s (bands at 255 k-points) to 15 s (bands at 320 k-points) on 16 vCPUs (AMD EPYC), summing to 57 s.", "BoltzTraP2, band interpolation and Boltzmann transport (6 atoms, 6 bands, 787 irreducible k-points): 29 s on 4 vCPUs (AMD EPYC).", "Together these used 18 vCPU-minutes."]}}